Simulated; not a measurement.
{"formula": "NaMn7O12", "space_group": "Im-3", "property": "band gap", "method": {"name": "HSE06, without phonons or spin–orbit coupling", "program": "dft", "known_error": "In our tests HSE06 and r²SCAN disagreed on which magnets are half-metals, as on Co₂MnSi and Co₂FeSi, and we have no test of one spin's gap against measurement."}, "notes": ["HSE06 exaggerates a metal's splitting of the spins, and can make a half-metal of one that really has no such gap, or no moments.", "The calculation keeps the crystal's symmetry, so it could miss a gap that needs orbitals or charges to order, or atoms to pair.", "The remaining notes are on the crystal's structure and ground state.", "The measured crystal that matches it was made under high pressure, and may be only metastable at normal pressure.", "r²SCAN+U can choose the wrong magnetic order, or give one to a crystal that really has none."], "caution": "The crystal's structure or ground state is in some doubt; see the notes after the results.", "structure": {"cell": {"a": 7.323}, "sites": [["Na", "2a", 0, 0, 0], ["Mn", "6b", 0, 0.5, 0.5], ["Mn", "8c", 0.25, 0.25, 0.25], ["O", "24g", 0, 0.1832, 0.3117]], "relaxed_in": "r²SCAN+U (U = 1.7 eV on Mn)", "starting_structure": "a measured one from the Crystallography Open Database"}, "values": {"band_gap_eV": 0.0, "gap_of_one_spin_eV": 4.27, "sizes_of_the_largest_moments_within_atomic_spheres_μB": {"Mn": 3.4}}, "ground_state": {"method": "r²SCAN+U", "program": "dft", "energy_above_hull_meV_per_atom": 9, "band_gap_eV": 0.0, "magnetic_order": "ferromagnetic", "kind_of_order_is_decided_in_this_method": false}, "notes_on_the_results": {"notes": ["It is a half-metal in HSE06: the minority spin has a gap of 4.27 eV, with the Fermi level about 2.4 eV above the gap's lower edge.", "In r²SCAN+U it is a half-metal too.", "The remaining notes are on the crystal's structure and ground state.", "The Mn ions lie on a symmetry axis and, by a rough count from the net moment, may have their d level partly filled, and no run started from a Jahn–Teller distortion that alternates from ion to ion. So r²SCAN+U could have missed a gap that needs such a distortion, or an order of the orbitals or charges.", "The ground state's Fermi level lies about 0.6 eV above a gap of about 0.5 eV, with 2 electrons between them for every 20 atoms.", "The crystal comes out as a metal with its U, which suits insulators: a U favours moments, and an order of charges or orbitals that would open a gap can be missed."]}, "run_times": {"this_property": ["HSE06 single point with band energies, 2 runs (20 atoms, 5×5×5 k-mesh, bands at 5 k-points, spin-polarised): 5.0 to 6.8 min each on 16 vCPUs (AMD EPYC).", "PBEsol+U single point, 6 runs (20 atoms, 3×3×3 k-mesh, spin-polarised): 5 to 13 s each on 4 vCPUs (AMD EPYC), summing to 58 s.", "PBEsol+U search for the lowest filling of the orbitals (20 atoms, 3×3×3 k-mesh, spin-polarised, light settings): 1.7 min on 4 vCPUs (AMD EPYC).", "Together these used 3.3 vCPU-hours."]}}